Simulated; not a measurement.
{"series": "on hydroxylated bixbyite In₂O₃(111), with 3.4 bridging OH per nm²: a precursor of Sn binds at O–H and loses NMe₂ as HNMe₂", "what_changes": "the rest of the precursor", "about": "These values are gathered from the members' own records, and the series may have further members that aren't given here. A pair of members is compared in the methods that have both. The methods disagree on it if two put it in opposite orders, each by more than any stated margin, and it's otherwise too close to tell if one is within that margin. Signs are counted likewise. A percentage is null where the mean size is within the margin. Agreement between methods doesn't show that they're right.", "quantities": [{"quantity": "the barrier from the lowest earlier minimum on the surface to the saddle, in eV", "methods_and_checks": ["Plane-wave PAW DFT on slabs in the DFT code, with no zero-point terms. A learned potential proposed the structures, r²SCAN+rVV10 converged them, and any other method is a single point on those. This sort of step missed our check against measurements. Against 4 measured apparent activation energies, of silanes with silica's OH and of water with Al–CH₃, with zero-point terms added, r²SCAN+rVV10 was off by 0.27 eV on average (31% of their mean size), and too low in 2. On the same structures the error was 0.26 eV (30%) in HSE06-D3(BJ), 0.28 eV (33%) in rev-vdW-DF2, 0.48 eV (56%) in RPBE. Of 5 differences over 0.3 eV between those cases, r²SCAN+rVV10 had the right sign in 3, and was off by 0.45 eV (55%) on average. One reference was measured in supercritical CO₂, and one is our slope through two measured rates. No barrier of a metal precursor, or on a nitride, was checked. As a rough test of energies, one molecule's ligand exchanges in r²SCAN+rVV10 released this share of a whole cycle's measured heat, which includes the film's condensation: 72% for Al₂O₃. RPBE has no dispersion term, so can put a state that dispersion binds, as it does a large adsorbed molecule, far too high. The methods' agreement is therefore also counted without it."], "members": [{"member": "Sn(iPr)(NMe₂)₃", "note": "Its own record lists a doubt. Its largest rise ends at a product far above its lowest.", "r²SCAN+rVV10": 0.04, "HSE06-D3(BJ)": 0.09, "rev-vdW-DF2": 0.01, "RPBE": 0.02}, {"member": "Sn(tBu)(NMe₂)₃", "note": "Its own record lists a doubt. Its largest rise ends at a product far above its lowest.", "r²SCAN+rVV10": 0.07, "HSE06-D3(BJ)": 0.04, "rev-vdW-DF2": -0.01, "RPBE": -0.01}, {"member": "SnMe(NMe₂)₃", "note": "Its own record lists a doubt. Its largest rise ends at a product far above its lowest. Its saddle is very loose, or another motion's.", "r²SCAN+rVV10": 0.12, "HSE06-D3(BJ)": 0.12, "rev-vdW-DF2": 0.13, "RPBE": 0.19}], "agreement": {"margin": 0.03, "all methods but RPBE": {"on_each_member's_sign": {"agree": 1, "disagree": 0, "too_close_to_tell": 2}, "on_each_pair's_order": {"agree": 1, "disagree": 0, "too_close_to_tell": 2}}, "all methods": {"on_each_member's_sign": {"agree": 1, "disagree": 0, "too_close_to_tell": 2}, "on_each_pair's_order": {"agree": 1, "disagree": 0, "too_close_to_tell": 2}}, "HSE06-D3(BJ) against r²SCAN+rVV10": {"on_each_member's_sign": {"agree": 3, "disagree": 0}, "on_each_pair's_order": {"agree": 1, "disagree": 0, "too_close_to_tell": 2}, "mean_difference": 0.00667, "mean_absolute_difference_as_percent_of_the_mean_size": 34.8, "mean_absolute_difference_in_changes_between_members_as_percent_of_their_mean_size": 100.0}, "rev-vdW-DF2 against r²SCAN+rVV10": {"on_each_member's_sign": {"agree": 1, "disagree": 0, "too_close_to_tell": 2}, "on_each_pair's_order": {"agree": 2, "disagree": 0, "too_close_to_tell": 1}, "mean_difference": -0.0333, "mean_absolute_difference_as_percent_of_the_mean_size": 52.2, "mean_absolute_difference_in_changes_between_members_as_percent_of_their_mean_size": 112.5}, "RPBE against r²SCAN+rVV10": {"on_each_member's_sign": {"agree": 1, "disagree": 0, "too_close_to_tell": 2}, "on_each_pair's_order": {"agree": 2, "disagree": 0, "too_close_to_tell": 1}, "mean_difference": -0.01, "mean_absolute_difference_as_percent_of_the_mean_size": 73.9, "mean_absolute_difference_in_changes_between_members_as_percent_of_their_mean_size": 187.5}}}, {"quantity": "the largest rise on the whole way from the reactants to the products, any desorption included, in eV", "methods_and_checks": ["Plane-wave PAW DFT on slabs in the DFT code, with no zero-point terms. A learned potential proposed the structures, r²SCAN+rVV10 converged them, and any other method is a single point on those. This sort of step missed our check against measurements. Against 4 measured apparent activation energies, of silanes with silica's OH and of water with Al–CH₃, with zero-point terms added, r²SCAN+rVV10 was off by 0.27 eV on average (31% of their mean size), and too low in 2. On the same structures the error was 0.26 eV (30%) in HSE06-D3(BJ), 0.28 eV (33%) in rev-vdW-DF2, 0.48 eV (56%) in RPBE. Of 5 differences over 0.3 eV between those cases, r²SCAN+rVV10 had the right sign in 3, and was off by 0.45 eV (55%) on average. One reference was measured in supercritical CO₂, and one is our slope through two measured rates. No barrier of a metal precursor, or on a nitride, was checked. As a rough test of energies, one molecule's ligand exchanges in r²SCAN+rVV10 released this share of a whole cycle's measured heat, which includes the film's condensation: 72% for Al₂O₃. RPBE has no dispersion term, so can put a state that dispersion binds, as it does a large adsorbed molecule, far too high. The methods' agreement is therefore also counted without it."], "members": [{"member": "Sn(iPr)(NMe₂)₃", "note": "Its own record lists a doubt. Its largest rise ends at a product far above its lowest.", "r²SCAN+rVV10": 0.9, "HSE06-D3(BJ)": 0.79, "rev-vdW-DF2": 0.71, "RPBE": 0.74}, {"member": "Sn(tBu)(NMe₂)₃", "note": "Its own record lists a doubt. Its largest rise ends at a product far above its lowest.", "r²SCAN+rVV10": 0.84, "HSE06-D3(BJ)": 0.69, "rev-vdW-DF2": 0.68, "RPBE": 1.34}, {"member": "SnMe(NMe₂)₃", "note": "Its own record lists a doubt. Its largest rise ends at a product far above its lowest.", "r²SCAN+rVV10": 0.96, "HSE06-D3(BJ)": 0.83, "rev-vdW-DF2": 0.78, "RPBE": 1.35}], "agreement": {"margin": 0.03, "all methods but RPBE": {"on_each_member's_sign": {"agree": 3, "disagree": 0}, "on_each_pair's_order": {"agree": 2, "disagree": 0, "too_close_to_tell": 1}}, "all methods": {"on_each_member's_sign": {"agree": 3, "disagree": 0}, "on_each_pair's_order": {"agree": 1, "disagree": 1, "too_close_to_tell": 1}}, "HSE06-D3(BJ) against r²SCAN+rVV10": {"on_each_member's_sign": {"agree": 3, "disagree": 0}, "on_each_pair's_order": {"agree": 3, "disagree": 0}, "mean_difference": -0.13, "mean_absolute_difference_as_percent_of_the_mean_size": 14.4, "mean_absolute_difference_in_changes_between_members_as_percent_of_their_mean_size": 33.3}, "rev-vdW-DF2 against r²SCAN+rVV10": {"on_each_member's_sign": {"agree": 3, "disagree": 0}, "on_each_pair's_order": {"agree": 2, "disagree": 0, "too_close_to_tell": 1}, "mean_difference": -0.177, "mean_absolute_difference_as_percent_of_the_mean_size": 19.6, "mean_absolute_difference_in_changes_between_members_as_percent_of_their_mean_size": 25.0}, "RPBE against r²SCAN+rVV10": {"on_each_member's_sign": {"agree": 3, "disagree": 0}, "on_each_pair's_order": {"agree": 1, "disagree": 1, "too_close_to_tell": 1}, "mean_difference": 0.243, "mean_absolute_difference_as_percent_of_the_mean_size": 38.9, "mean_absolute_difference_in_changes_between_members_as_percent_of_their_mean_size": 550.0}}}, {"quantity": "the saddle's energy from the gas, in eV", "methods_and_checks": ["Plane-wave PAW DFT on slabs in the DFT code, with no zero-point terms. A learned potential proposed the structures, r²SCAN+rVV10 converged them, and any other method is a single point on those. This sort of step missed our check against measurements. Against 4 measured apparent activation energies, of silanes with silica's OH and of water with Al–CH₃, with zero-point terms added, r²SCAN+rVV10 was off by 0.27 eV on average (31% of their mean size), and too low in 2. On the same structures the error was 0.26 eV (30%) in HSE06-D3(BJ), 0.28 eV (33%) in rev-vdW-DF2, 0.48 eV (56%) in RPBE. Of 5 differences over 0.3 eV between those cases, r²SCAN+rVV10 had the right sign in 3, and was off by 0.45 eV (55%) on average. One reference was measured in supercritical CO₂, and one is our slope through two measured rates. No barrier of a metal precursor, or on a nitride, was checked. As a rough test of energies, one molecule's ligand exchanges in r²SCAN+rVV10 released this share of a whole cycle's measured heat, which includes the film's condensation: 72% for Al₂O₃. RPBE has no dispersion term, so can put a state that dispersion binds, as it does a large adsorbed molecule, far too high. The methods' agreement is therefore also counted without it."], "members": [{"member": "Sn(iPr)(NMe₂)₃", "note": "Its own record lists a doubt. Its largest rise ends at a product far above its lowest.", "r²SCAN+rVV10": -1.76, "HSE06-D3(BJ)": -1.67, "rev-vdW-DF2": -1.39, "RPBE": 0.74}, {"member": "Sn(tBu)(NMe₂)₃", "note": "Its own record lists a doubt. Its largest rise ends at a product far above its lowest.", "r²SCAN+rVV10": -1.79, "HSE06-D3(BJ)": -1.72, "rev-vdW-DF2": -1.39, "RPBE": 0.97}, {"member": "SnMe(NMe₂)₃", "note": "Its own record lists a doubt. Its largest rise ends at a product far above its lowest. Its saddle is very loose, or another motion's.", "r²SCAN+rVV10": -1.66, "HSE06-D3(BJ)": -1.53, "rev-vdW-DF2": -1.2, "RPBE": 1.35}], "agreement": {"margin": 0.03, "all methods but RPBE": {"on_each_member's_sign": {"agree": 3, "disagree": 0}, "on_each_pair's_order": {"agree": 2, "disagree": 0, "too_close_to_tell": 1}}, "all methods": {"on_each_member's_sign": {"agree": 0, "disagree": 3}, "on_each_pair's_order": {"agree": 2, "disagree": 1}}, "HSE06-D3(BJ) against r²SCAN+rVV10": {"on_each_member's_sign": {"agree": 3, "disagree": 0}, "on_each_pair's_order": {"agree": 2, "disagree": 0, "too_close_to_tell": 1}, "mean_difference": 0.0967, "mean_absolute_difference_as_percent_of_the_mean_size": 5.6, "mean_absolute_difference_in_changes_between_members_as_percent_of_their_mean_size": 46.2}, "rev-vdW-DF2 against r²SCAN+rVV10": {"on_each_member's_sign": {"agree": 3, "disagree": 0}, "on_each_pair's_order": {"agree": 2, "disagree": 0, "too_close_to_tell": 1}, "mean_difference": 0.41, "mean_absolute_difference_as_percent_of_the_mean_size": 23.6, "mean_absolute_difference_in_changes_between_members_as_percent_of_their_mean_size": 69.2}, "RPBE against r²SCAN+rVV10": {"on_each_member's_sign": {"agree": 0, "disagree": 3}, "on_each_pair's_order": {"agree": 2, "disagree": 0, "too_close_to_tell": 1}, "mean_difference": 2.76, "mean_absolute_difference_as_percent_of_the_mean_size": 158.7, "mean_absolute_difference_in_changes_between_members_as_percent_of_their_mean_size": 392.3}}}, {"quantity": "the adsorption energy, in eV", "methods_and_checks": ["Plane-wave PAW DFT on slabs in the DFT code, with no zero-point terms. A learned potential proposed the structures, r²SCAN+rVV10 converged them, and any other method is a single point on those. This sort of step missed our check against measurements. Against 4 measured apparent activation energies, of silanes with silica's OH and of water with Al–CH₃, with zero-point terms added, r²SCAN+rVV10 was off by 0.27 eV on average (31% of their mean size), and too low in 2. On the same structures the error was 0.26 eV (30%) in HSE06-D3(BJ), 0.28 eV (33%) in rev-vdW-DF2, 0.48 eV (56%) in RPBE. Of 5 differences over 0.3 eV between those cases, r²SCAN+rVV10 had the right sign in 3, and was off by 0.45 eV (55%) on average. One reference was measured in supercritical CO₂, and one is our slope through two measured rates. No barrier of a metal precursor, or on a nitride, was checked. As a rough test of energies, one molecule's ligand exchanges in r²SCAN+rVV10 released this share of a whole cycle's measured heat, which includes the film's condensation: 72% for Al₂O₃. RPBE has no dispersion term, so can put a state that dispersion binds, as it does a large adsorbed molecule, far too high. The methods' agreement is therefore also counted without it."], "members": [{"member": "Sn(iPr)(NMe₂)₃", "note": "Its own record lists a doubt. In its adsorbed state a bond of the surface's own has already changed. Its largest rise ends at a product far above its lowest.", "r²SCAN+rVV10": -1.8, "HSE06-D3(BJ)": -1.77, "rev-vdW-DF2": -1.4, "RPBE": 0.72}, {"member": "Sn(tBu)(NMe₂)₃", "note": "Its own record lists a doubt. In its adsorbed state a bond of the surface's own has already changed. Its largest rise ends at a product far above its lowest.", "r²SCAN+rVV10": -1.87, "HSE06-D3(BJ)": -1.76, "rev-vdW-DF2": -1.28, "RPBE": 1.34}, {"member": "SnMe(NMe₂)₃", "note": "Its own record lists a doubt. Its largest rise ends at a product far above its lowest.", "r²SCAN+rVV10": -1.75, "HSE06-D3(BJ)": -1.65, "rev-vdW-DF2": -1.23, "RPBE": 1.3}], "agreement": {"margin": 0.03, "all methods but RPBE": {"on_each_member's_sign": {"agree": 3, "disagree": 0}, "on_each_pair's_order": {"agree": 2, "disagree": 1}}, "all methods": {"on_each_member's_sign": {"agree": 0, "disagree": 3}, "on_each_pair's_order": {"agree": 1, "disagree": 2}}, "HSE06-D3(BJ) against r²SCAN+rVV10": {"on_each_member's_sign": {"agree": 3, "disagree": 0}, "on_each_pair's_order": {"agree": 2, "disagree": 0, "too_close_to_tell": 1}, "mean_difference": 0.08, "mean_absolute_difference_as_percent_of_the_mean_size": 4.4, "mean_absolute_difference_in_changes_between_members_as_percent_of_their_mean_size": 66.7}, "rev-vdW-DF2 against r²SCAN+rVV10": {"on_each_member's_sign": {"agree": 3, "disagree": 0}, "on_each_pair's_order": {"agree": 2, "disagree": 1}, "mean_difference": 0.503, "mean_absolute_difference_as_percent_of_the_mean_size": 27.9, "mean_absolute_difference_in_changes_between_members_as_percent_of_their_mean_size": 158.3}, "RPBE against r²SCAN+rVV10": {"on_each_member's_sign": {"agree": 0, "disagree": 3}, "on_each_pair's_order": {"agree": 1, "disagree": 2}, "mean_difference": 2.93, "mean_absolute_difference_as_percent_of_the_mean_size": 162.0, "mean_absolute_difference_in_changes_between_members_as_percent_of_their_mean_size": 575.0}}}, {"quantity": "the reaction energy, in eV", "methods_and_checks": ["Plane-wave PAW DFT on slabs in the DFT code, with no zero-point terms. A learned potential proposed the structures, r²SCAN+rVV10 converged them, and any other method is a single point on those. This sort of step missed our check against measurements. Against 4 measured apparent activation energies, of silanes with silica's OH and of water with Al–CH₃, with zero-point terms added, r²SCAN+rVV10 was off by 0.27 eV on average (31% of their mean size), and too low in 2. On the same structures the error was 0.26 eV (30%) in HSE06-D3(BJ), 0.28 eV (33%) in rev-vdW-DF2, 0.48 eV (56%) in RPBE. Of 5 differences over 0.3 eV between those cases, r²SCAN+rVV10 had the right sign in 3, and was off by 0.45 eV (55%) on average. One reference was measured in supercritical CO₂, and one is our slope through two measured rates. No barrier of a metal precursor, or on a nitride, was checked. As a rough test of energies, one molecule's ligand exchanges in r²SCAN+rVV10 released this share of a whole cycle's measured heat, which includes the film's condensation: 72% for Al₂O₃. RPBE has no dispersion term, so can put a state that dispersion binds, as it does a large adsorbed molecule, far too high. The methods' agreement is therefore also counted without it."], "members": [{"member": "Sn(iPr)(NMe₂)₃", "note": "Its own record lists a doubt. Its largest rise ends at a product far above its lowest.", "r²SCAN+rVV10": -2.04, "HSE06-D3(BJ)": -2.07, "rev-vdW-DF2": -1.59, "RPBE": -0.03}, {"member": "Sn(tBu)(NMe₂)₃", "note": "Its own record lists a doubt. Its largest rise ends at a product far above its lowest.", "r²SCAN+rVV10": -2.08, "HSE06-D3(BJ)": -2.11, "rev-vdW-DF2": -1.63, "RPBE": -0.05}, {"member": "SnMe(NMe₂)₃", "note": "Its own record lists a doubt. Its largest rise ends at a product far above its lowest.", "r²SCAN+rVV10": -1.83, "HSE06-D3(BJ)": -1.85, "rev-vdW-DF2": -1.54, "RPBE": -0.28}], "agreement": {"margin": 0.03, "all methods but RPBE": {"on_each_member's_sign": {"agree": 3, "disagree": 0}, "on_each_pair's_order": {"agree": 3, "disagree": 0}}, "all methods": {"on_each_member's_sign": {"agree": 2, "disagree": 0, "too_close_to_tell": 1}, "on_each_pair's_order": {"agree": 0, "disagree": 2, "too_close_to_tell": 1}}, "HSE06-D3(BJ) against r²SCAN+rVV10": {"on_each_member's_sign": {"agree": 3, "disagree": 0}, "on_each_pair's_order": {"agree": 3, "disagree": 0}, "mean_difference": -0.0267, "mean_absolute_difference_as_percent_of_the_mean_size": 1.3, "mean_absolute_difference_in_changes_between_members_as_percent_of_their_mean_size": 4.0}, "rev-vdW-DF2 against r²SCAN+rVV10": {"on_each_member's_sign": {"agree": 3, "disagree": 0}, "on_each_pair's_order": {"agree": 3, "disagree": 0}, "mean_difference": 0.397, "mean_absolute_difference_as_percent_of_the_mean_size": 20.0, "mean_absolute_difference_in_changes_between_members_as_percent_of_their_mean_size": 64.0}, "RPBE against r²SCAN+rVV10": {"on_each_member's_sign": {"agree": 2, "disagree": 0, "too_close_to_tell": 1}, "on_each_pair's_order": {"agree": 0, "disagree": 2, "too_close_to_tell": 1}, "mean_difference": 1.86, "mean_absolute_difference_as_percent_of_the_mean_size": 93.9, "mean_absolute_difference_in_changes_between_members_as_percent_of_their_mean_size": 192.0}}}]}